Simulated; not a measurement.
{"formula": "Au14SnAs", "space_group": "Amm2", "property": "Mössbauer parameters", "of": {"nucleus": "197Au"}, "method": {"name": "r²SCAN", "program": "dft", "known_error": "Those of linear gold(I) were 11 to 38% too small, and those of square-planar gold(III) up to 1.9 mm/s off, most of all where the measured one is near zero."}, "notes": ["Spin–orbit coupling is left out, which can move the gradients at and beside Au and Sn. In our tests it moved some heavy elements' by next to nothing, and Bi's in Bi₂Se₃ by over half."], "caution": "Some of these results are doubtful; see the notes after them.", "values": {"sites": {"Au1": {"isomer_shift_mm_per_s": null, "quadrupole_splitting_mm_per_s": -0.16, "Vzz_1e21_V_per_m2": -1.4, "asymmetry": 0.57, "Vzz_axis": "along a"}, "Au2": {"isomer_shift_mm_per_s": null, "quadrupole_splitting_mm_per_s": -0.12, "Vzz_1e21_V_per_m2": -1.01, "asymmetry": 0.71, "Vzz_axis": "along a"}, "Au3": {"isomer_shift_mm_per_s": null, "quadrupole_splitting_mm_per_s": 0.47, "Vzz_1e21_V_per_m2": 4.2, "asymmetry": 0.6, "Vzz_axis": "along its bonds to Au and Sn"}, "Au4": {"isomer_shift_mm_per_s": null, "quadrupole_splitting_mm_per_s": 0.4, "Vzz_1e21_V_per_m2": 3.52, "asymmetry": 0.68, "Vzz_axis": "along its bonds to As and Au"}, "Au5": {"isomer_shift_mm_per_s": null, "quadrupole_splitting_mm_per_s": -0.13, "Vzz_1e21_V_per_m2": -1.09, "asymmetry": 0.78, "Vzz_axis": "along a"}, "Au6": {"isomer_shift_mm_per_s": null, "quadrupole_splitting_mm_per_s": 0.96, "Vzz_1e21_V_per_m2": 8.33, "asymmetry": 0.73, "Vzz_axis": "at 35° to its shortest bond (to As)"}, "Au7": {"isomer_shift_mm_per_s": null, "quadrupole_splitting_mm_per_s": 0.57, "Vzz_1e21_V_per_m2": 5.01, "asymmetry": 0.71, "Vzz_axis": "at 31° to its shortest bond (to Au)"}}}, "structure": {"cell": {"a": 9.607, "b": 5.889, "c": 10.174}, "sites": [["Au", "2a", 0, 0, 0.0001], ["Au", "2a", 0, 0, 0.5009], ["Au", "4c", 0.2482, 0, 0.1661], ["Au", "4c", 0.2497, 0, 0.6671], ["Au", "4d", 0, 0.2498, 0.7495], ["Au", "4e", 0.5, 0.2523, 0.5808], ["Au", "8f", 0.246, 0.2494, 0.9171], ["Sn", "2b", 0.5, 0, 0.3331], ["As", "2b", 0.5, 0, 0.8245]], "relaxed_in": "r²SCAN", "starting_structure": "a calculated one from the Alexandria database"}, "ground_state": {"method": "r²SCAN", "program": "dft", "energy_above_hull_meV_per_atom": 84, "magnetic_order": "none"}, "notes_on_the_results": {"notes": ["The parameters are for atoms at rest. Velocities are for the γ ray of 77.3 keV. The splitting has the sign of eQVzz, for the ground level's tabulated quadrupole moment Q of +547 mb (Stone, IAEA, INDC(NDS)-0833, 2021). A site's number counts its element's sites in the structure's order.", "At Au1 the isomer shift comes out as −0.81 mm/s.", "At Au1, a coarser mesh of k-points changes the quadrupole splitting by 0.01 mm/s.", "At Au2 the isomer shift comes out as −1.08 mm/s.", "At Au2, a coarser mesh of k-points changes the quadrupole splitting by 0.01 mm/s.", "At Au3 the isomer shift comes out as −0.80 mm/s.", "At Au4 the isomer shift comes out as −1.07 mm/s.", "At Au4, a coarser mesh of k-points changes the quadrupole splitting by 0.03 mm/s.", "At Au5 the isomer shift comes out as −1.10 mm/s.", "At Au5, a coarser mesh of k-points changes the quadrupole splitting by 0.02 mm/s.", "At Au6 the isomer shift comes out as −0.04 mm/s.", "At Au7 the isomer shift comes out as −0.64 mm/s.", "At Au7, a coarser mesh of k-points changes the quadrupole splitting by 0.03 mm/s.", "By Löwdin's projections in the DFT code, Au3's d orbitals hold 9.77 electrons, and dxy + dx²−y² − (dxz + dyz)/2 − dz² is +0.02, with z along the axis of Vzz; Au6's d orbitals hold 9.72 electrons, and dxy + dx²−y² − (dxz + dyz)/2 − dz² is +0.05, with z along the axis of Vzz; Au7's d orbitals hold 9.76 electrons, and dxy + dx²−y² − (dxz + dyz)/2 − dz² is +0.02, with z along the axis of Vzz. These counts move charge from anions to cations, so they compare only between sites with like neighbours, and to about 0.03 electron. A positive imbalance makes Vzz more positive, but uneven p orbitals, which aren't counted, often outweigh it.", "The isomer shift is against a source in Pt, from the density at the nucleus by a straight line that is fitted to the measured shifts of 12 sites. It misses those by nearly a fifth of their range, so the shift isn't given as a value."]}, "run_times": {"this_property": ["r²SCAN single point with electric field gradients (16 atoms, 640 k-points): 4.2 min on 4 vCPUs (Intel Xeon).", "r²SCAN single point with electric field gradients on a coarser k-mesh as a check (16 atoms, 375 k-points): 3.6 min on 4 vCPUs (Intel Xeon).", "r²SCAN single point (16 atoms, 864 k-points): 2.3 min on 16 vCPUs (Intel Xeon).", "Together these used 68 vCPU-minutes."]}}